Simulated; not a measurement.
{"formula": "Ca3Pt2Zn", "space_group": "Pnma", "property": "orbital make-up of the electronic states", "method": {"name": "r²SCAN, with Löwdin's projections of the states", "program": "our DFT code", "known_error": "In our tests on 61 crystals, our DFT code and VASP agreed within 0.05 eV on a centre and 1 point on a share nine times in ten, but another choice of orbitals often changes a share by 10 to 60% of itself, and typically moves a centre by 0.1 eV, or by 0.3 for an early metal's d and 0.7 for a metal's p."}, "notes": ["Our DFT code projects the states on free atoms' orbitals, made orthogonal by Löwdin's method, and our own script averages over energy, so counts and shares are approximate.", "A shell's centre is the mean energy of the middle 80% of its filled states, over all its element's atoms, and its marks are the means around their 10% and 90% points. Its count includes its share of the bonds, so a formally empty shell has one too.", "In our tests against measurement (in arXiv:1505.05245 and arXiv:2007.11150), r²SCAN put the d states of Zn and Cd 1.6 to 3.2 eV too high.", "Energies are from the Fermi level, and states are counted down to −12 eV, or −17 for Zn 3d. A shell may have gaps between its marks, so its centre is a mean and needn't be a level. Weight in a distant band can pull a mark far out, and the centre too.", "Densities of states are of both spins, and are converged to about 5%, except beside narrow peaks and in dips. Those at the Fermi level are averaged over about 0.1 eV, so beside a steep edge they take in its tail.", "The empty d shell of Ca is projected on for the shares, and not for the counts.", "The d shell of Ca is wide enough to take in part of the neighbours' states, so its weight at the Fermi level can be too high.", "These states are calculated without spin–orbit coupling, which would split Pt 5d."], "caution": "Some of these results are doubtful; see the notes after them.", "values": {"filled_shells": {"Pt 5d": {"electrons_per_atom": 9.5, "centre_eV": -2.93, "lower_mark_eV": -3.7, "upper_mark_eV": -2.4}, "Zn 3d": {"electrons_per_atom": 10.0, "centre_eV": -7.54, "lower_mark_eV": -7.7, "upper_mark_eV": -7.4}}, "states_at_the_fermi_level_per_eV_per_atom": 0.38, "mean_states_per_eV_per_atom_in_ranges_from_the_fermi_level": {"−1.5 to 0 eV": 0.35, "−0.3 to 0 eV": 0.4, "0 to 0.3 eV": 0.46, "0 to 1.5 eV": 0.61}, "shares_at_the_fermi_level_percent": {"Ca 3d": 36, "Pt 5d": 10, "the rest": 53}, "states_at_the_fermi_level_per_eV_per_atom_of_its_element": {"Ca 3d": 0.28, "Pt 5d": 0.11, "Zn 3d": 0.008}}, "structure": {"cell": {"a": 11.556, "b": 4.255, "c": 11.636}, "sites": [["Ca", "4c", 0.0523, 0.25, 0.1202], ["Ca", "4c", 0.1983, 0.25, 0.8115], ["Ca", "4c", 0.375, 0.25, 0.0636], ["Pt", "4c", 0.3096, 0.25, 0.4927], ["Pt", "4c", 0.4727, 0.25, 0.8173], ["Zn", "4c", 0.1279, 0.25, 0.3724]], "relaxed_in": "r²SCAN", "starting_structure": "a calculated one from the Alexandria database"}, "ground_state": {"method": "r²SCAN", "program": "our DFT code", "energy_above_hull_meV_per_atom": 32, "magnetic_order": "none"}, "notes_on_the_results": {"notes": ["Within 1.5 eV of the Fermi level the density of states, per eV and atom and averaged over about 0.1 eV, is highest (0.99) at +1.35 eV. Within 1.5 eV of the Fermi level it is lowest (0.26) at −0.90 eV.", "The rest of the states lies in shells that aren't named, such as most elements' outer s, or in no orbital, as between the atoms. At the Fermi level it is so large that the named shells are a poor description. Most metals' empty p shells aren't projected on, so their neighbours' counts and shares take in part of that weight."]}, "run_times": {"this_property": ["Our DFT code, r²SCAN single point with density of states, 2 runs (24 atoms, 72 k-points, 576-point k-mesh for the density of states): 2.6 to 3.6 min each on 16 vCPUs (Intel Xeon).", "Of these, the runs added for the analysis of the shells (methods run: r²SCAN) used 58 vCPU-minutes.", "Of these, the runs added for the analysis of the Fermi level (methods run: r²SCAN) used 41 vCPU-minutes.", "A calculation may also rest on runs that weren't added for it."]}}